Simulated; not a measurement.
{"formula": "MnRh2Te2Se2", "space_group": "C2/m", "property": "electric field gradients and quadrupole couplings", "method": {"name": "r²SCAN", "program": "dft", "known_error": "In our tests on 74 crystals, none a known magnet or with a U, 83 quadrupole couplings lay typically 10% from the measured ones, but small ones can be far off, and in four salts with nearly degenerate d orbitals Fe's Mössbauer splittings were mostly 1.6 to 3 times too large."}, "notes": ["The gradients are for atoms at rest. Vzz is the tensor's principal value of largest size. A coupling is the size of eQVzz/h, for the isotope's tabulated quadrupole moment Q (Stone, IAEA, INDC(NDS)-0833, 2021).", "Spin–orbit coupling is left out, which can move the gradients at and beside Te. In our tests it moved some heavy elements' by next to nothing, and Bi's in Bi₂Se₃ by over half.", "The gradients are those of the magnetic state, whose order, uneven filling of the orbitals or slight distortion can give a site a gradient or an asymmetry that the structure's symmetry forbids. Where it makes a site's atoms differ, the largest is given. An NQR line leaves out the hyperfine field of that order, which would split it.", "The remaining notes are on the crystal's structure and ground state.", "r²SCAN can give a metal moments that are too large, or that the real one lacks, and can choose the wrong order."], "caution": "Some of these results are doubtful; see the notes after them.", "values": {"sites": {"Mn": {"Vzz_1e21_V_per_m2": 3.75, "asymmetry": 0.7, "Vzz_axis": "at 74° to its shortest bond (to Se)", "isotope": "55Mn", "quadrupole_coupling_size_MHz": 29.9, "highest_NQR_line_MHz": 8.32}, "Rh": {"Vzz_1e21_V_per_m2": 2.69, "asymmetry": 0.56}, "Te": {"Vzz_1e21_V_per_m2": -8.48, "asymmetry": 0.47}, "Se": {"Vzz_1e21_V_per_m2": -5.09, "asymmetry": 0.15}}}, "structure": {"cell": {"a": 12.92, "b": 3.854, "c": 6.927, "beta": 118.65}, "sites": [["Mn", "2a", 0, 0, 0], ["Rh", "4i", 0.248, 0, 0.2476], ["Te", "4i", 0.1355, 0, 0.4819], ["Se", "4i", 0.3663, 0, 0.0315]], "relaxed_in": "r²SCAN", "starting_structure": "a calculated one from the Open Quantum Materials Database"}, "ground_state": {"method": "r²SCAN", "program": "dft", "energy_above_hull_meV_per_atom": 46, "magnetic_order": "antiferromagnetic"}, "notes_on_the_results": {"notes": ["By Löwdin's projections, Mn's d orbitals hold 5.43 electrons, and dxy + dx²−y² − (dxz + dyz)/2 − dz² is +0.04, with z along the axis of Vzz. These counts move charge from anions to cations, so they compare only between sites with like neighbours, and to about 0.03 electron. A positive imbalance makes Vzz more positive, but uneven p orbitals, which aren't counted, often outweigh it.", "At Rh, Te and Se, a coarser mesh of k-points may change the gradient by up to a quarter, or by 0.04 × 10²¹ V/m² where it is small.", "The remaining notes are on the crystal's structure and ground state.", "The ground state's bands, in r²SCAN, touch or overlap only slightly, and that functional can close a real gap."]}, "run_times": {"this_property": ["r²SCAN single point with electric field gradients, 2 runs (14 atoms, spin-polarised): 74 s (336 k-points) and 2.7 min (700 k-points) on 16 vCPUs (AMD EPYC).", "r²SCAN single point (14 atoms, 336 k-points, spin-polarised): 1.9 min on 16 vCPUs (AMD EPYC).", "Together these used 93 vCPU-minutes."]}}